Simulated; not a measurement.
{"formula": "YbZnIn", "space_group": "P6_3/mmc", "property": "phonon-limited electrical resistivity", "method": {"name": "An attempt at harmonic phonons and their coupling to the electrons by linear response in PBEsol, with spin–orbit coupling", "program": "dft", "known_error": "In our tests on 16 heavy metals it gave 0.6 to 1.3 times the measured resistivities, and typically 0.85 times, but no crystal in those tests has f electrons among its bands."}, "notes": ["The second relaxation has no spin–orbit coupling.", "It's in PBEsol since we don't run r²SCAN's linear response with spin–orbit coupling.", "The remaining notes are on the crystal's structure and ground state.", "A real form can lie above another if it is made at high pressure or temperature. DFT can also misrank two forms, as r²SCAN puts rutile above anatase, and hcp Co above bcc.", "r²SCAN binds trivalent Yb too weakly, by about 0.6 eV for each Yb atom beyond its usual error, and divalent YbCl₂ by 0.4, in our tests against measurement. It also puts Yb's filled 4f levels too high, which narrows the gap of a compound of divalent Yb or closes it."], "caution": "The crystal's structure or ground state is in some doubt; see the notes after the results.", "structure": {"cell": {"a": 4.691, "c": 7.139}, "sites": [["Yb", "2a", 0, 0, 0], ["Zn", "2c", "1/3", "2/3", 0.25], ["In", "2d", "1/3", "2/3", 0.75]], "relaxed_in": "r²SCAN", "starting_structure": "a calculated one from the Materials Project"}, "values": {"resistivity_300K_microohm_cm": null}, "ground_state": {"method": "r²SCAN", "program": "dft", "energy_above_hull_meV_per_atom": 13, "magnetic_order": "none"}, "notes_on_the_results": {"notes": ["No value is given. In PBEsol it has an imaginary harmonic phonon, of 4.1i meV at q = (0.33, 0.33, 0) in the reciprocal axes of the cell that is given. The crystal may distort, or be held by its atoms' own motion, or the functional may be wrong. A mode this small can also come from too few k-points. Over the two modes of that frequency, Zn has 63% of the atoms' mean square displacement and In 32%. That displacement is 95% along c. Of the mean square motion between Zn and its nearest neighbours (In), nearly all is across the bonds. For the linear response, the crystal was first relaxed again in PBEsol, where its volume is 3.6% smaller and its cell's proportions change by 3%. PBEsol treats the f electrons of Yb as ordinary band electrons, which is wrong where they are nearly localised.", "The remaining notes are on the crystal's structure and ground state.", "The crystal lies 13 meV per atom above another structure of this formula, one from OQMD in space group Pnma.", "Spin–orbit coupling takes the ground state's density of states at the Fermi level from 0.68 to 1.12 per eV per atom. So large a change may come from a sharp peak, and is then unreliable."]}, "run_times": {"this_property": ["PBEsol single point, 2 runs (6 atoms): 5 s (100 k-points) and 9 s (847 k-points) on 4 vCPUs (AMD EPYC).", "PBEsol relaxation (6 atoms, 384 k-points, 5 steps): 11 s on 4 vCPUs (AMD EPYC).", "PBEsol+SOC DFPT electron–phonon coupling with its ground state, Boltzmann resistivity and Eliashberg equations, stopped early after an imaginary phonon (6 atoms, 144 k-points, 18-point q-mesh): 3.7 min on 60 vCPUs (Intel Xeon).", "Together these used 3.7 vCPU-hours."]}}